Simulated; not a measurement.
{"formula": "RbTlHgCl4", "space_group": "P2_1/m", "property": "band gap", "method": {"name": "HSE06, without phonons or spin–orbit coupling, but for the values that name the coupling", "program": "dft", "known_error": "In our tests on 150 semiconductors to which it gave 1 to 4 eV, HSE06 missed the measured gap by 0.3 eV on average, and was up to about 1 eV too narrow in ionic ones."}, "notes": ["HSE06's band edges were sought on its k-mesh, at points where the ground state's bands lie at or near their edges, and where its own levels pointed to a narrower gap. So a place that symmetry doesn't fix is usually taken from those bands, and is only rough.", "The change that spin–orbit coupling makes to the gap is from HSE06 made self-consistent with it.", "In our tests on five halides of Tl or Pb, HSE06's gap with the coupling was 0.4 to 1.0 eV narrower than the measured one.", "Coordinates of k are in the reciprocal axes of the conventional cell."], "caution": "The crystal's structure or ground state is in some doubt; see the notes after the results.", "values": {"band_gap_eV": 3.97, "gap_type": "indirect", "valence_top_at": "zone-boundary point k = (0, 0.5, 0.5)", "conduction_bottom_at": "near k = (0.19, 0, −0.02)", "least_direct_gap_eV": 4.23, "least_direct_gap_at": "near k = (0.24, 0.09, 0)", "band_gap_with_spin_orbit_eV": 3.96, "least_direct_gap_with_spin_orbit_eV": 4.21}, "structure": {"cell": {"a": 7.234, "b": 7.03, "c": 8.823, "beta": 107.21}, "sites": [["Rb", "2e", 0.267, 0.25, 0.4557], ["Tl", "2e", 0.2872, 0.25, 0.9412], ["Hg", "2e", 0.7852, 0.25, 0.8295], ["Cl", "2e", 0.8845, 0.25, 0.5888], ["Cl", "2e", 0.9247, 0.25, 0.1157], ["Cl", "4f", 0.487, 0.0072, 0.2346]], "relaxed_in": "r²SCAN+rVV10", "starting_structure": "a calculated one from the Alexandria database"}, "ground_state": {"method": "r²SCAN+rVV10", "program": "dft", "energy_above_hull_meV_per_atom": 47, "band_gap_eV": 3.2, "band_gap_with_spin_orbit_eV": 3.2, "magnetic_order": "none"}, "notes_on_the_results": {"notes": ["The remaining notes are on the crystal's structure and ground state.", "The crystal's relaxation moved far from the starting structure."]}, "run_times": {"this_property": ["HSE06 single point with band energies, 2 runs (14 atoms): 19 s (12 k-points, bands at 4 k-points) and 21 s (18 k-points, bands at 9 k-points) on 16 vCPUs (Intel Xeon).", "HSE06+SOC single point with band energies (14 atoms, 12 k-points, bands at 4 k-points): 2.0 min on 32 vCPUs (Intel Xeon).", "Together these used 75 vCPU-minutes."]}}